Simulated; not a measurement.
{"formula": "GdZnInSe3", "space_group": "Cmcm", "property": "magnetic ground state among collinear orders", "method": {"name": "r²SCAN+rVV10", "program": "dft", "known_error": "On compounds whose moments are Gd's in our tests, it told rightly whether a magnet has a net moment or is an antiferromagnet in 74 of 88, and gave a net moment to 14 of the 68 antiferromagnets. Its competing phases and elements may have used any of our builds. Put on one zero, their energies agreed within 0.13 meV per atom in nine of ten, but about one magnetic run in fifty ended in another state."}, "notes": ["The moments are spins alone, and a site's is that within a sphere whose radius is about 0.4 of its atom's shortest bond.", "The gap in r²SCAN+rVV10 is typically 20 to 30% too narrow, by our tests."], "caution": "Some of these results are doubtful; see the notes after them.", "structure": {"cell": {"a": 4.093, "b": 14.25, "c": 10.911}, "sites": [["Gd", "4a", 0, 0, 0], ["Zn", "4c", 0, 0.4624, 0.25], ["In", "4c", 0, 0.7511, 0.25], ["Se", "4c", 0, 0.0679, 0.25], ["Se", "8f", 0, 0.3666, 0.0653]], "relaxed_in": "r²SCAN+rVV10", "starting_structure": "a calculated one from the Open Quantum Materials Database"}, "values": {"magnetic_order": "antiferromagnetic", "kind_of_order_is_decided_in_this_method": true, "net_moment_μB_per_formula_unit": 0.0, "site_moments_μB": {"Gd": [6.98, -6.98]}, "list_of_orders": [{"order": "the ground state's order (spins opposed in all of the Gd–Gd pairs at 4.09 Å, all at 5.46 Å and half at 7.41 Å)", "energy_meV_per_magnetic_atom": -2.2}, {"order": "spins opposed in all of the Gd–Gd pairs at 4.09 Å, half at 5.46 Å and half at 7.41 Å", "energy_meV_per_magnetic_atom": -1.8}, {"order": "spins opposed in all of the Gd–Gd pairs at 4.09 Å, none at 5.46 Å and half at 7.41 Å", "energy_meV_per_magnetic_atom": -1.4}, {"order": "spins opposed in none of the Gd–Gd pairs at 4.09 Å, all at 5.46 Å and none at 7.41 Å", "energy_meV_per_magnetic_atom": -1.2}, {"order": "parallel spins", "energy_meV_per_magnetic_atom": 0}]}, "ground_state": {"method": "r²SCAN+rVV10", "program": "dft", "energy_above_hull_meV_per_atom": 73}, "notes_on_the_results": {"notes": ["By their coarse meshes of k-points, the list's energies can be several meV off.", "Spins are opposed in all of the Gd–Gd pairs at 4.09 Å and in all at 5.46 Å. The spins form alternating (112) layers, 3.2 Å apart. The pairs that Se bridges at over 140° are Gd–Se–Gd at 5.46 Å (141°), all opposed.", "This is the lowest state found from nine collinear starts. The list's distances and energies, per Gd, are from rougher runs with fewer k-points, on the structure relaxed from parallel spins. With the full k-points, and relaxed only where that promised a gain, this state lies 2.0 meV per Gd below parallel spins. Relaxing this order promised next to no gain, so its structure is the one to which the parallel start relaxed. The list leaves out further states, from −1.2 up."]}}